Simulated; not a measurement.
{"formula": "Ga2SbP", "space_group": "P-4m2", "property": "refractive index and optical absorption", "method": {"name": "r²SCAN+rVV10 by independent particles, moved to HSE06's gap, without excitons, local fields, phonons or spin–orbit coupling", "program": "dft", "known_error": "In our tests on 54 crystals with direct gaps over 1.2 eV, it missed the refractive index measured below the gap by 3% on average, while Abbe numbers were about a quarter too high, and absorption near the edge was often only half the measured."}, "notes": ["If p, d or f levels of Sb form a band edge, spin–orbit coupling mixes them, which can shrink the spread between polarisations.", "The remaining notes are on the crystal's structure and ground state.", "With spin–orbit coupling a gap in r²SCAN+rVV10 is usually too narrow, so it needn't be nearer the real one than the gap without."], "caution": "Some of these results are doubtful; see the notes after them.", "values": {"refractive_index_at_long_wavelengths": 3.4, "electronic_permittivity": 11.5, "refractive_index_at_589_nm": 3.93, "refractive_index_at_589_nm_by_polarisation": {"across c": 3.94, "along c": 3.92}, "birefringence_at_long_wavelengths": 0.058, "birefringence_at_589_nm": 0.02, "abbe_number": null, "onset_of_direct_absorption_at_1_per_μm_eV": 1.02, "onset_above_band_gap_eV": 0.16, "onset_of_direct_absorption_at_10_per_μm_eV": 2.28, "direct_absorption_at_589_nm_per_μm": 9.6, "efficiency_of_an_ideal_solar_cell_0.5_μm_thick_by_direct_absorption_percent": 24.5}, "structure": {"cell": {"a": 4.075, "c": 5.787}, "sites": [["Ga", "2g", 0, 0.5, 0.2761], ["Sb", "1a", 0, 0, 0], ["P", "1c", 0.5, 0.5, 0.5]], "relaxed_in": "r²SCAN+rVV10", "starting_structure": "a calculated one from the Open Quantum Materials Database"}, "ground_state": {"method": "r²SCAN+rVV10", "program": "dft", "energy_above_hull_meV_per_atom": 77, "magnetic_order": "none"}, "notes_on_the_results": {"notes": ["Every transition is moved up by 0.37 eV, which makes the least direct gap 0.86 eV, as in HSE06. That is also its band gap.", "The transition across r²SCAN+rVV10's least direct gap, at Γ, is allowed: its Kane energy 2|p|²/m is 3.54 eV, as a mean over polarisations (5.3 across c and 0.00 along c). That is summed over the 2 transitions within about 0.03 eV of the lowest.", "Some polarisation reaches 1 per μm at 0.93 eV, and at 1.14 eV all of them do, a spread of 0.21 eV. By axis, it is first reached at 0.93 eV across c and 1.14 eV along c.", "Up to 8 eV, the mean ε₂, smoothed, has a peak of 30 at 4.5 eV.", "Light of 589 nm lies above the direct gap, so the index there is the real part of a complex one, which we haven't tested and which can change fast with the wavelength. The mean index rises by 0.3881 from 656 to 486 nm, for an Abbe number of 7.5, which doesn't count, since the crystal absorbs at or near those wavelengths.", "Sunlight (AM1.5G) offers 52.1 mA/cm² above the band gap of 0.86 eV, of which a film 500 nm thick on a mirror, with no reflection at its front, absorbs 46.3. With only the radiative loss of a perfect absorber with that gap, a film's efficiency would be 24.5%.", "Spin–orbit coupling, which is left out, narrows the least direct gap by 0.18 eV, and may move the onsets by as much. The absorption at 589 nm could then be much stronger.", "The onsets share the error of HSE06's gap. In our tests on 27 semiconductors to which it gave under 1 eV, HSE06 missed the measured gap by 0.2 eV on average.", "The remaining notes are on the crystal's structure and ground state.", "In r²SCAN+rVV10, a gap as narrow as this crystal's is often half the real one, or less."]}, "run_times": {"this_property": ["HSE06 single point with band energies (4 atoms, 245 k-points, bands at 3 k-points): 19 s on 16 vCPUs (AMD EPYC).", "r²SCAN+rVV10 single point with independent-particle optics, 2 runs (4 atoms, 360 k-points): 12 s (1 k-point for the optics, 6 empty bands) and 1.8 min (19 empty bands) on 4 vCPUs (AMD EPYC).", "Together these used 13 vCPU-minutes."]}}